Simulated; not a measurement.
{"formula": "YMg16Al12", "space_group": "I-43m", "property": "relaxed structure and formation energy", "method": {"name": "r²SCAN", "program": "dft", "known_error": "On alloys and other crystals with few anions or none in our tests, it missed measured formation enthalpies by 0.05 eV per atom and volumes by 1.5% on average. Its competing phases and elements may have used any of our builds. Put on one zero, their energies agreed within 0.13 meV per atom in nine of ten, but about one magnetic run in fifty ended in another state."}, "notes": ["A learned potential took the relaxation's first steps, and DFT finished it. No distortion of lower symmetry was looked for, except any that an order of spins or orbitals brings, so the crystal may be unstable against one.", "The hull is built from a list of measured and predicted phases of these elements, in the same method. Most of those were relaxed by a learned potential and then loosely by DFT, which in a few left the potential's cell as it was.", "In our tests the cohesive energies of 22 transition metals missed by 0.4 eV per atom on average, and a compound carries its elements' errors in proportion.", "The states at the Fermi level are averaged over about 0.1 eV.", "A label such as Mg1 counts that element's sites, in the structure's order.", "The formation energy is relative to hcp Y (ferromagnetic in r²SCAN, unlike the real metal; the moments lower that metal by about 40 meV per Y atom), hcp Mg and fcc Al.", "The relaxed crystal is itself among the listed phases, one from the Materials Project."], "caution": "Some of these results are doubtful; see the notes after them.", "values": {"formation_energy_eV_per_atom": -0.073, "energy_above_hull_meV_per_atom": 5, "cohesive_energy_eV_per_atom": 2.65, "band_gap_eV": 0.0, "states_at_fermi_level_per_eV_per_atom": 0.39, "unenhanced_sommerfeld_coefficient_mJ_per_K2_per_mol_of_atoms": 0.92, "density_g_per_cm3": 2.32, "volume_Å3_per_atom": 19.82, "magnetic_order": "none", "dimensions_of_bonding": 3, "is_polar": false, "nearest_neighbours_Å": {"Al–Al": 2.68, "Mg–Al": 2.84, "Mg–Mg": 3.01, "Y–Al": 3.2}, "neighbours": {"Y": "12 Al at 3.20 Å and 4 Mg at 3.25 Å", "Mg1": "6 Mg (3 at 3.01 and 3 at 3.50 Å), 9 Al (6 at 3.15 and 3 at 3.44 Å) and 1 Y at 3.25 Å", "Mg2": "5 Al (1 at 2.84, 2 at 2.98 and 2 at 3.15 Å) and 8 Mg at 3.01 to 3.50 Å", "Al": "3 Al (1 at 2.68 and 2 at 2.77 Å), 8 Mg at 2.84 to 3.44 Å and 1 Y at 3.20 Å [distorted icosahedron]"}, "lowest_mixture_of_other_formulas": [{"formula": "Mg3Al2", "space_group": "P4_132", "share_of_atoms": 0.776, "formation_energy_eV_per_atom": -0.018, "structure_is_from": "OQMD"}, {"formula": "YAl3", "space_group": "P6_3/mmc", "share_of_atoms": 0.138, "formation_energy_eV_per_atom": -0.468, "structure_is_from": "the Materials Project"}, {"formula": "Mg", "share_of_atoms": 0.086}], "energy_above_that_mixture_meV_per_atom": 5}, "structure": {"cell": {"a": 10.476}, "sites": [["Y", "2a", 0, 0, 0], ["Mg", "8c", 0.1792, 0.1792, 0.1792], ["Mg", "24g", 0.142, 0.142, 0.4614], ["Al", "24g", 0.0906, 0.0906, 0.7225]], "relaxed_in": "r²SCAN", "before_relaxation": {"source": "a calculated one from the Materials Project", "space_group": "I-43m", "cell": {"a": 10.535}, "sites": [["Y", "2a", 0, 0, 0], ["Mg", "8c", 0.1789, 0.1789, 0.1789], ["Mg", "24g", 0.1418, 0.1418, 0.461], ["Al", "24g", 0.0908, 0.0908, 0.7224]]}}, "notes_on_the_results": {"notes": ["Learned potentials relaxed some other structures of this formula and put them higher, and DFT didn't calculate them, so one may still be lower. The nearest is in space group R3m, and is estimated to lie about 10 meV per atom higher.", "No moments survive from a start with parallel spins."]}, "run_times": {"relaxation_and_ground_state": ["The learned potential PET-MAD, first guess at the structure, which DFT may not use (29 atoms): 16 s on 4 vCPUs (Intel Xeon).", "r²SCAN single point, 2 runs (29 atoms): 17 s (4×4×4 k-mesh, light settings) and 28 s (3×3×3 k-mesh, spin-polarised) on 4 vCPUs (AMD EPYC).", "r²SCAN single point, 2 runs (29 atoms): 11 s (4×4×4 k-mesh, spin-polarised, light settings) and 14 s (6×6×6 k-mesh) on 16 vCPUs (AMD EPYC).", "r²SCAN relaxation (29 atoms, 4×4×4 k-mesh, 4 steps): 10 s on 16 vCPUs (AMD EPYC).", "r²SCAN single point with band energies (29 atoms, 5×5×5 k-mesh, bands at 29 k-points): 17 s on 16 vCPUs (AMD EPYC).", "Together these used 18 vCPU-minutes."]}}